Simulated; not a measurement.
{"formula": "Cs2LiPO4", "space_group": "Cmc2_1", "property": "electric field gradients and quadrupole couplings", "method": {"name": "r²SCAN", "program": "dft", "known_error": "In our tests on 74 crystals, 83 quadrupole couplings of various elements lay typically 10% from the measured ones, and within 25% four times in five, though small ones can be far off."}, "notes": ["The gradients are for atoms at rest. Vzz is the tensor's principal value of largest size. A coupling is the size of eQVzz/h, for the isotope's tabulated quadrupole moment Q (Stone, IAEA, INDC(NDS)-0833, 2021). A site's number counts its element's sites in the structure's order.", "The remaining notes are on the crystal's structure and ground state.", "The gap in r²SCAN is typically 20 to 30% too narrow, by our tests."], "values": {"sites": {"Cs1": {"Vzz_1e21_V_per_m2": 7.06, "asymmetry": 0.49, "isotope": "133Cs", "quadrupole_coupling_size_MHz": 0.586, "highest_NQR_line_MHz": 0.122}, "Cs2": {"Vzz_1e21_V_per_m2": 5.23, "asymmetry": 0.4, "isotope": "133Cs", "quadrupole_coupling_size_MHz": 0.434, "highest_NQR_line_MHz": 0.091}, "Li": {"Vzz_1e21_V_per_m2": 0.169, "asymmetry": 0.51, "Vzz_axis": "at 87° to its shortest bond (to O)", "isotope": "7Li", "quadrupole_coupling_size_MHz": 0.163, "highest_NQR_line_MHz": 0.085}, "P": {"Vzz_1e21_V_per_m2": 0.59, "asymmetry": 0.0}, "O1": {"Vzz_1e21_V_per_m2": 8.34, "asymmetry": 0.1, "isotope": "17O", "quadrupole_coupling_size_MHz": 5.16, "highest_NQR_line_MHz": 1.55}, "O2": {"Vzz_1e21_V_per_m2": 8.04, "asymmetry": 0.11, "isotope": "17O", "quadrupole_coupling_size_MHz": 4.98, "highest_NQR_line_MHz": 1.49}, "O3": {"Vzz_1e21_V_per_m2": 8.19, "asymmetry": 0.1, "isotope": "17O", "quadrupole_coupling_size_MHz": 5.07, "highest_NQR_line_MHz": 1.52}}}, "structure": {"cell": {"a": 5.831, "b": 12.094, "c": 8.043}, "sites": [["Cs", "4a", 0, 0.0746, 0], ["Cs", "4a", 0, 0.3962, 0.1411], ["Li", "4a", 0, 0.209, 0.4114], ["P", "4a", 0, 0.2957, 0.697], ["O", "4a", 0, 0.1705, 0.6522], ["O", "4a", 0, 0.358, 0.5282], ["O", "8b", 0.2177, 0.3253, 0.7976]], "relaxed_in": "r²SCAN", "starting_structure": "a calculated one from the Open Quantum Materials Database"}, "ground_state": {"method": "r²SCAN", "program": "dft", "energy_above_hull_meV_per_atom": 0, "magnetic_order": "none"}, "run_times": {"this_property": ["r²SCAN single point with electric field gradients (16 atoms, 160 k-points): 22 s on 4 vCPUs (AMD EPYC)."]}}